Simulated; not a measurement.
{"formula": "Cs2BaU2Se7", "space_group": "I4/mmm", "property": "effective masses", "method": {"name": "r²SCAN+rVV10 without spin–orbit coupling or phonons, as the bare bands' conductivity masses, averaged over each edge's carriers at 300 K", "program": "The DFT code and BoltzTraP2 26.3.1"}, "notes": ["A carrier's mass is the harmonic mean over directions.", "The distance to the next band is the least at one k-point, among the states within 0.1 eV of the edge.", "The moments are held in their order, which a real crystal may have lost at 300 K. Another order, even of nearly the same energy, can halve or double a heavy mass.", "Values are capped at 50 mₑ. A heavier mass is only rough, and the interpolation's noise can make it far too light.", "In reality an actinide's 5f bands are much changed by spin–orbit coupling and by correlation, which are left out, so the figures for any edge that is made of them are only a rough guide.", "The remaining notes are on the crystal's structure and ground state.", "A partly filled 5f shell has several states in r²SCAN, and a calculation can end in one that is up to 0.1 eV per atom above the lowest, with another gap and another ranking of the magnetic orders.", "The ground state's moments on uranium are the spins alone, without the orbital moments that spin–orbit coupling brings. The real moments on uranium, and their order, may be quite different, or they may vanish.", "r²SCAN puts the filled 5f levels of uranium too high and the empty ones too low, so the real gap may be much wider than r²SCAN's.", "With spin–orbit coupling a gap in r²SCAN+rVV10 is usually too narrow, so it needn't be nearer the real one than the gap without.", "r²SCAN+rVV10 can choose the wrong magnetic order, or give one to a crystal that really has none."], "caution": "Some of these results are doubtful; see the notes after them.", "values": {"electron_mass_mₑ": 5.5, "electron_masses_by_direction_mₑ": {"in the ab plane": 3.7, "along c": "over 50"}, "electron_density_of_states_mass_mₑ": 9.3, "effective_density_of_conduction_states_at_300_K_per_cm3": 7.1e+20, "distance_to_the_next_conduction_band_of_its_spin_eV": 0.0, "hole_mass_mₑ": 1.2, "hole_masses_by_direction_mₑ": {"in the ab plane": 0.87, "along c": 5.0}, "hole_density_of_states_mass_mₑ": 2.5, "effective_density_of_valence_states_at_300_K_per_cm3": 1e+20, "distance_to_the_next_valence_band_of_its_spin_eV": 0.0}, "structure": {"cell": {"a": 5.45, "c": 28.36}, "sites": [["Cs", "4e", 0, 0, 0.1844], ["Ba", "2a", 0, 0, 0], ["U", "4e", 0, 0, 0.4039], ["Se", "2b", 0, 0, 0.5], ["Se", "4e", 0, 0, 0.3125], ["Se", "8g", 0, 0.5, 0.0861]], "relaxed_in": "r²SCAN+rVV10", "starting_structure": "a calculated one from the Alexandria database"}, "ground_state": {"method": "r²SCAN+rVV10", "program": "dft", "energy_above_hull_meV_per_atom": 21, "magnetic_order": "antiferromagnetic"}, "notes_on_the_results": {"notes": ["Electrons: 3.71 mₑ in the ab plane and 150 along c, with a harmonic mean of 5.50. Their density-of-states mass, with all bands and valleys, is 9.29 mₑ. At the edge's own wavevector, the next band of its spin lies 0.04 eV higher. Among the states within 0.1 eV of the edge, that vertical distance falls to zero.", "The gap of these bands, 0.80 eV, is well under HSE06's, 1.41, so their edges may be other states than the real ones, or have other shapes.", "The magnetic cell is twice as large as the crystal's primitive cell. That folds the bands, so the next band can be the same one, brought from another wavevector.", "The remaining notes are on the crystal's structure and ground state.", "The ground state's band edges weren't searched for again with spin–orbit coupling, so its gap with that may be too wide."], "on_the_method": {"known_error": "We have no test on magnets or on bands as narrow as its electrons', whose masses depend strongly on the functional, and whose real carriers often hop as small polarons."}}, "run_times": {"this_property": ["r²SCAN+rVV10 single point with band energies, 7 runs (24 atoms, 48 k-points, spin-polarised): from 46 s (bands at 1 k-point) to 11 min (bands at 320 k-points) on 16 vCPUs (Intel Xeon), summing to 43 min.", "BoltzTraP2, band interpolation and Boltzmann transport (24 atoms, 30 bands, 601 irreducible k-points): 10 s on 4 vCPUs (AMD EPYC).", "Together these used 11 vCPU-hours."]}}